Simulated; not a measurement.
{"material": "P6₃mc Ru₇B₃(11-20) on P2₁/c Pt₅Se₄(001)", "family": "joints between two conductors", "design": {"substrate": "Pt5Se4", "film": "Ru7B3", "fit": 1}, "method": "One abrupt interface between two stoichiometric slabs in vacuum, at 0 K, with the film strained to the substrate. Indices are on the axes of each space group's standard setting. Each crystal was relaxed beforehand in r²SCAN+rVV10 in VASP. The learned potential PET-MAD ranked its faces and endings, and with D3 chose the arrangement, and but for magnetic metals and some other magnets set the film's thinning and inner displacements and each slab's far face, which DFT holds as they are. r²SCAN+rVV10 in our DFT code (PAW, 480 eV, dipole correction) relaxed up to 6 Å on each side of the interface, and the same atoms of each slab alone, for up to three pairs of endings. The values are those of the pair with the highest work of separation less the cost of its two cuts, which is the potential's less what the bare slabs gain in DFT.", "check_against_measurements": {"summary": "The works were compared with published values for 30 pairs. The 6 pairs of solid elements, whose values rest on estimated surface energies, were 0.27 J/m² off (root mean square), but the 24 of a metal on a carbide, nitride or boride, mostly measured as liquid drops and then raised by 28% (the median by which the solid metals' calculated surface energies exceed their liquids' measured surface tensions), were 1.3 J/m² too high on average, and their differences hardly beat predicting none (1.15 against 1.26 J/m²). The work functions of 41 faces, nearly all of elements, were 0.31 eV off, and 0.11 eV too low on average. Works between other compounds, and the distance, are unchecked. About a fifth of the library was added after this comparison: most of its magnets, ordered alloys and semimetals, every crystal of over 24 atoms, and those with Pr, Nd or a noble gas.", "properties": {"work of separation": {"bar": "missed, with an error in a change of 1.18 J/m², against a bar of 0.45 and 1.44 for predicting no change", "least_change_taken_as_resolved": "1.45 J/m²"}, "contact potential": {"bar": "missed, with an error in a change of 0.41 eV, against a bar of 0.30 and 0.82 for predicting no change", "least_change_taken_as_resolved": "0.45 eV"}}}, "warnings": ["Nothing tests how far the two crystals would react in time, or whether this interface could be grown. Other faces, endings or oxygen contents can give very different values."], "substrate": {"formula": "Pt5Se4", "space_group": "P2_1/c", "lattice_lengths_A": [6.603, 4.636, 11.174], "face": "(001)", "cells_in_the_ending": 1, "outer_planes_before_relaxing": "Pt, Se₂ at 0.3 Å, Pt₃ at 1.9 Å", "on_the_relaxed_bare_face": "each element's outermost atom lies at a depth of 0.0 Å for Pt and 0.0 Å for Se", "bare_work_function_eV": 5.35}, "film": {"formula": "Ru7B3", "space_group": "P6_3mc", "lattice_lengths_A": [7.454, 7.454, 4.7], "face": "(11-20)", "cells_in_the_ending": 1, "outer_planes_before_relaxing": "Ru₆B₂, Ru₄B₂ at 1.4 Å, Ru₄B₂ at 2.3 Å", "on_the_relaxed_bare_face": "each element's outermost atom lies at a depth of 0.0 Å for B and 0.0 Å for Ru", "note": "The lattice lengths are the unstrained crystal's, and the bare levels the strained film's.", "bare_work_function_eV": 4.78}, "fit": "1 cell of Ru₇B₃(11-20) on 2 of Pt₅Se₄(001), with [0001] along [010], in 61.2 Å² and 134 atoms; the film is strained by +2.3% and −1.3% in the plane and −0.3% along its normal", "values": {"work_of_separation_J_per_m2": 2.64, "shortest_distance_across_A": 2.2, "contact_potential_eV": -0.57}, "standard_errors": {}, "definitions": {"work_of_separation_J_per_m2": "The energy to part the interface into two relaxed slabs, with the film still strained.", "shortest_distance_across_A": "The shortest distance between an atom of the substrate and one of the film.", "contact_potential_eV": "The film's work function less the substrate's, on the bare faces that join."}, "search": ["the learned potential PET-MAD, with D3's dispersion, relaxed 64 placings of 3 pairs of endings, and has a work of separation of 2.81 J/m² for this one", "Pt₅Se₄ ends, before relaxing and in one cell of its face, in Pt, Se₂ at 0.3 Å, Pt₃ at 1.9 Å", "Ru₇B₃ ends, before relaxing and in one cell of its face, in Ru₆B₂, Ru₄B₂ at 1.4 Å, Ru₄B₂ at 2.3 Å"], "other_endings": ["in the same DFT with Ru₇B₃ ending in Ru₄B₂, Ru₄B₂ at 0.9 Å, Ru₆B₂ at 2.4 Å, which ranks 0.18 J/m² behind: contact potential −0.31 eV and work of separation 2.45 J/m², with a bare work function of 5.04 eV for Ru₇B₃ and B–Pt nearest across (its joined cell's furthest atom, of Ru, moved 0.34 Å)", "in the same DFT with Ru₇B₃ ending in Ru₃B, Ru₄B₂ at 1.4 Å, Ru₄B₂ at 2.3 Å (the cut goes through a plane of Ru₆B₂, and leaves it partly filled, with Ru₃B), which ranks 0.29 J/m² behind: contact potential −0.81 eV and work of separation 2.63 J/m², with a bare work function of 4.54 eV for Ru₇B₃ and B–Pt nearest across (its joined cell's furthest atom, of Pt, moved 1.41 Å; less sure, for a rearranged joined cell)"], "bonding": "shortest distance across 2.20 Å (B–Pt, the film's atom first); contacts within 1.17 times their covalent radii and 0.7 Å of both atoms' shortest: B–Pt 3.3 per nm² at 2.20–2.22 Å, Ru–Se 11.4 per nm² at 2.40–2.97 Å, Ru–Pt 4.9 per nm² at 2.66–2.87 Å", "structure": {"cell_A": [[4.636, 0.0, 0.0], [0.0, 13.205, 0.0], [0.0, 0.0, 43.2]], "symbols": "Pt Se Se Pt Pt Pt Se Se Pt Pt Se Se Pt Pt Pt Se Se Pt Pt Se Se Pt Pt Pt Se Se Pt Pt Se Se Pt Pt Pt Se Se Pt Pt Se Se Pt Pt Pt Se Se Pt Pt Se Se Pt Pt Pt Se Se Pt Ru Ru Ru Ru B B B B Ru Ru Ru Ru Ru Ru Ru Ru Ru Ru B B Ru Ru Ru Ru B B B B Ru Ru Ru Ru Ru Ru Ru Ru Ru Ru B B Ru Ru Ru Ru B B B B Ru Ru Ru Ru Ru Ru Ru Ru Ru Ru B B Ru Ru Ru Ru B B B B Ru Ru Ru Ru Ru Ru Ru Ru Ru Ru B B", "substrate_atoms": 54, "positions_from_the_learned_potential_A": [[0.76, 4.37, 6.86], [2.16, 6.33, 6.86], [4.0, 2.39, 6.96], [3.81, 5.49, 8.54], [2.36, 3.25, 8.58], [0.77, 1.09, 8.51], [0.61, 4.18, 10.09], [2.47, 0.22, 10.09], [3.88, 2.18, 10.42], [1.56, 5.49, 12.1], [0.18, 0.87, 12.41], [2.94, 3.5, 12.48], [3.1, 6.58, 13.97], [0.0, 4.4, 14.0], [1.54, 2.21, 14.02], [1.69, 5.29, 15.52], [4.46, 1.32, 15.58], [3.07, 3.31, 15.89], [0.77, 6.64, 17.56], [2.17, 1.95, 17.82], [4.04, 4.63, 17.9], [3.87, 1.12, 19.38], [2.34, 5.54, 19.41], [0.86, 3.33, 19.37], [0.66, 6.46, 20.99], [2.48, 2.46, 21.04], [4.02, 4.39, 21.21], [0.76, 10.97, 6.86], [2.16, 12.94, 6.86], [4.0, 8.99, 6.96], [3.81, 12.09, 8.54], [2.36, 9.85, 8.58], [0.77, 7.69, 8.51], [0.61, 10.78, 10.09], [2.47, 6.82, 10.09], [3.88, 8.78, 10.42], [1.56, 12.09, 12.1], [0.18, 7.47, 12.41], [2.94, 10.11, 12.48], [3.1, 13.18, 13.97], [0.0, 11.0, 14.0], [1.54, 8.81, 14.02], [1.69, 11.89, 15.52], [4.46, 7.92, 15.58], [3.07, 9.91, 15.89], [0.75, 13.17, 17.54], [2.12, 8.63, 17.95], [4.01, 11.21, 17.98], [3.85, 7.73, 19.46], [2.31, 12.13, 19.47], [0.73, 9.98, 19.59], [0.62, 13.1, 20.89], [2.4, 9.07, 21.23], [3.77, 11.2, 21.59], [0.55, 2.44, 36.33], [2.86, 0.74, 36.34], [3.78, 11.26, 36.34], [1.47, 5.13, 36.34], [2.55, 9.53, 36.25], [0.21, 6.84, 36.25], [2.65, 2.9, 36.17], [0.33, 0.29, 36.17], [3.8, 4.63, 35.6], [1.48, 11.76, 35.6], [0.62, 9.0, 35.62], [2.93, 7.39, 35.61], [1.34, 3.69, 34.19], [3.66, 12.69, 34.19], [2.87, 9.76, 34.19], [0.56, 6.63, 34.2], [1.34, 1.03, 34.27], [3.66, 2.15, 34.27], [0.12, 10.7, 34.29], [2.43, 5.68, 34.28], [0.54, 9.0, 32.9], [2.86, 7.39, 32.9], [3.67, 4.62, 32.88], [1.35, 11.77, 32.89], [2.49, 2.84, 32.61], [0.17, 0.34, 32.61], [2.48, 9.43, 32.12], [0.16, 6.96, 32.12], [3.68, 11.21, 31.92], [1.36, 5.18, 31.92], [0.5, 2.39, 31.92], [2.82, 0.79, 31.92], [1.36, 10.39, 30.55], [3.68, 6.0, 30.55], [2.85, 3.23, 30.55], [0.54, 13.16, 30.55], [1.37, 7.66, 30.55], [3.69, 8.73, 30.55], [0.15, 4.1, 30.55], [2.47, 12.29, 30.55], [0.53, 2.4, 29.18], [2.85, 0.79, 29.19], [3.67, 11.22, 29.17], [1.36, 5.18, 29.17], [2.49, 9.43, 28.95], [0.16, 6.96, 28.94], [2.49, 2.83, 28.44], [0.17, 0.35, 28.44], [3.67, 4.62, 28.22], [1.36, 11.78, 28.21], [0.53, 9.01, 28.2], [2.85, 7.39, 28.2], [1.34, 3.78, 26.85], [3.7, 12.62, 26.85], [2.88, 9.81, 26.87], [0.52, 6.6, 26.83], [1.38, 1.05, 26.85], [3.7, 2.12, 26.87], [0.15, 10.7, 26.85], [2.42, 5.68, 26.88], [0.58, 9.02, 25.49], [2.77, 7.36, 25.44], [3.64, 4.61, 25.49], [1.44, 11.78, 25.51], [2.49, 2.76, 25.26], [0.22, 0.37, 25.19], [2.53, 9.46, 24.78], [0.17, 7.03, 24.7], [3.78, 11.22, 24.59], [1.34, 5.2, 24.54], [0.46, 2.44, 24.55], [2.82, 0.72, 24.54], [1.49, 10.35, 23.2], [3.62, 6.0, 23.3], [2.72, 3.34, 23.28], [0.64, 12.89, 23.26], [1.44, 7.56, 23.04], [3.74, 8.72, 23.28], [0.19, 4.06, 23.19], [2.65, 12.27, 23.13]], "relaxed_positions_A": [[0.76, 4.37, 6.86], [2.16, 6.33, 6.86], [4.0, 2.39, 6.96], [3.81, 5.49, 8.54], [2.36, 3.25, 8.58], [0.77, 1.09, 8.51], [0.61, 4.18, 10.09], [2.47, 0.22, 10.09], [3.88, 2.18, 10.42], [1.56, 5.49, 12.1], [0.18, 0.87, 12.41], [2.94, 3.5, 12.48], [3.1, 6.58, 13.97], [0.0, 4.4, 14.0], [1.54, 2.21, 14.02], [1.69, 5.29, 15.52], [4.46, 1.32, 15.58], [3.07, 3.31, 15.89], [0.77, 6.65, 17.56], [2.15, 1.97, 17.84], [4.03, 4.65, 17.87], [3.84, 1.13, 19.41], [2.36, 5.54, 19.39], [0.82, 3.37, 19.37], [0.7, 6.43, 20.96], [2.46, 2.49, 21.04], [4.0, 4.4, 21.25], [0.76, 10.97, 6.86], [2.16, 12.94, 6.86], [4.0, 8.99, 6.96], [3.81, 12.09, 8.54], [2.36, 9.85, 8.58], [0.77, 7.69, 8.51], [0.61, 10.78, 10.09], [2.47, 6.82, 10.09], [3.88, 8.78, 10.42], [1.56, 12.09, 12.1], [0.18, 7.47, 12.41], [2.94, 10.11, 12.48], [3.1, 13.18, 13.97], [0.0, 11.0, 14.0], [1.54, 8.81, 14.02], [1.69, 11.89, 15.52], [4.46, 7.92, 15.58], [3.07, 9.91, 15.89], [0.75, 13.2, 17.57], [2.12, 8.65, 17.95], [3.99, 11.23, 17.97], [3.86, 7.73, 19.45], [2.3, 12.13, 19.47], [0.71, 10.0, 19.57], [0.6, 13.07, 20.91], [2.43, 9.08, 21.23], [3.81, 11.15, 21.59], [0.54, 2.42, 36.4], [2.85, 0.72, 36.41], [3.77, 11.23, 36.41], [1.46, 5.11, 36.41], [2.54, 9.51, 36.32], [0.2, 6.82, 36.32], [2.64, 2.88, 36.24], [0.32, 0.26, 36.24], [3.79, 4.61, 35.67], [1.47, 11.74, 35.68], [0.6, 8.98, 35.69], [2.92, 7.37, 35.69], [1.33, 3.67, 34.26], [3.64, 12.67, 34.27], [2.86, 9.74, 34.27], [0.55, 6.61, 34.27], [1.33, 1.01, 34.35], [3.65, 2.12, 34.35], [0.11, 10.68, 34.36], [2.42, 5.65, 34.36], [0.52, 8.98, 32.97], [2.85, 7.36, 32.97], [3.66, 4.6, 32.95], [1.34, 11.75, 32.96], [2.48, 2.82, 32.68], [0.15, 0.31, 32.68], [2.47, 9.41, 32.2], [0.15, 6.93, 32.2], [3.66, 11.19, 31.99], [1.35, 5.16, 31.99], [0.49, 2.37, 31.99], [2.8, 0.76, 31.99], [1.35, 10.37, 30.62], [3.66, 5.98, 30.62], [2.84, 3.21, 30.62], [0.53, 13.14, 30.63], [1.35, 7.64, 30.62], [3.68, 8.7, 30.63], [0.14, 4.07, 30.62], [2.45, 12.27, 30.62], [0.52, 2.38, 29.26], [2.84, 0.76, 29.26], [3.66, 11.19, 29.24], [1.34, 5.15, 29.25], [2.47, 9.41, 29.02], [0.15, 6.93, 29.02], [2.48, 2.81, 28.51], [0.15, 0.33, 28.51], [3.66, 4.6, 28.29], [1.34, 11.75, 28.29], [0.52, 8.98, 28.27], [2.84, 7.36, 28.27], [1.35, 3.75, 26.91], [3.69, 12.61, 26.9], [2.88, 9.75, 26.93], [0.52, 6.59, 26.89], [1.37, 1.03, 26.93], [3.7, 2.09, 26.95], [0.14, 10.68, 26.91], [2.43, 5.66, 26.93], [0.55, 8.99, 25.56], [2.77, 7.35, 25.51], [3.69, 4.57, 25.55], [1.44, 11.74, 25.57], [2.5, 2.77, 25.34], [0.23, 0.31, 25.23], [2.54, 9.46, 24.82], [0.22, 7.0, 24.74], [3.77, 11.22, 24.64], [1.38, 5.15, 24.6], [0.49, 2.39, 24.64], [2.82, 0.71, 24.62], [1.49, 10.31, 23.25], [3.65, 5.99, 23.38], [2.82, 3.25, 23.34], [0.68, 12.89, 23.29], [1.44, 7.5, 23.05], [3.73, 8.66, 23.32], [0.13, 4.1, 23.28], [2.64, 12.22, 23.16]], "largest_force_eV_per_A": 0.061}, "run_times": ["structure search with the learned potential PET-MAD and D3 (134 atoms): 249 s on 16 vCPUs (Intel Xeon).", "r²SCAN+rVV10 relaxation of a slab in our DFT code, 7 runs (54 to 134 atoms): 113 to 491 s each on 16 vCPUs (AMD EPYC, Intel Xeon).", "r²SCAN+rVV10 single point of a slab in our DFT code, 3 runs (134 atoms): 693 to 845 s each on 60 vCPUs (Intel Xeon).", "r²SCAN+rVV10 single point of a slab in our DFT code, 4 runs (54 to 80 atoms): 102 to 304 s each on 16 vCPUs (AMD EPYC, Intel Xeon)."]}